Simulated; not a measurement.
{"formula": "CuHfF6", "space_group": "I4/mmm", "property": "relaxed structure and formation energy", "method": {"name": "r²SCAN+U (U = 3 eV on Cu)", "program": "dft", "known_error": "On oxides, oxysalts and halides of mono- and divalent Cu in our tests, each left out of the fit of its elements' energies, it missed measured formation enthalpies by 0.02 eV per atom on average. Its competing phases and elements may have used any of our builds. Put on one zero, their energies agreed within 0.13 meV per atom in nine of ten, but about one magnetic run in fifty ended in another state."}, "notes": ["A learned potential took the relaxation's first steps, and DFT finished it. No distortion of lower symmetry was looked for, except any that an order of spins or orbitals brings, so the crystal may be unstable against one.", "The values with spin–orbit coupling rest on a further run, with no atom moved and the spins started along c. All the others leave it out.", "The hull is built from a list of measured and predicted phases of these elements, in the same method. Most of those were relaxed by a learned potential and then loosely by DFT, which in a few left the potential's cell as it was.", "The energies of the metals with a U, and of O₂, F₂ and Cl₂, each have a shift that is fitted to measured formation enthalpies.", "A label such as F1 counts that element's sites, in the structure's order.", "The formation energy is relative to Cu's fitted energy, hcp Hf and F₂'s fitted energy.", "Its gap is called direct or indirect in the zone of the magnetic cell, which is twice as large as the crystal's primitive cell and folds its bands.", "In our tests on five chlorides and bromides, the gap in r²SCAN with a U was up to 1.5 eV too narrow. We have tested no fluoride, whose gap may be several eV too narrow.", "r²SCAN+U can choose the wrong magnetic order, or give one to a crystal that really has none.", "With a U, an order of the d orbitals can distort a crystal far more than it really does."], "caution": "Some of these results are doubtful; see the notes after them.", "structure": {"cell": {"a": 5.734, "c": 7.827}, "sites": [["Cu", "2a", 0, 0, 0], ["Hf", "2b", 0, 0, 0.5], ["F", "4e", 0, 0, 0.2423], ["F", "8h", 0.2546, 0.2546, 0]], "relaxed_in": "r²SCAN+U (U = 3 eV on Cu)", "before_relaxation": {"source": "a calculated one from the Open Quantum Materials Database", "space_group": "Fm-3m", "cell": {"a": 7.87}, "sites": [["Cu", "4a", 0, 0, 0], ["Hf", "4b", 0.5, 0.5, 0.5], ["F", "24e", 0.2493, 0, 0]]}}, "values": {"formation_energy_eV_per_atom": -3.223, "energy_above_hull_meV_per_atom": 39, "band_gap_eV": 3.06, "gap_is_direct": true, "least_direct_gap_eV": 3.06, "density_g_per_cm3": 4.59, "volume_Å3_per_atom": 16.08, "magnetic_order": "antiferromagnetic", "kind_of_order_is_decided_in_this_method": true, "net_moment_μB_per_formula_unit": 0.0, "formation_energy_with_spin_orbit_eV_per_atom": -3.221, "band_gap_with_spin_orbit_eV": 3.06, "dimensions_of_bonding": 3, "is_polar": false, "nearest_neighbours_Å": {"Cu–F": 1.9, "Hf–F": 1.99}, "neighbours": {"Cu": "6 F (2 at 1.90 and 4 at 2.06 Å) [CuF₆ octahedron]", "Hf": "6 F (4 at 1.99 and 2 at 2.02 Å) [HfF₆ octahedron]", "F1": "1 Cu at 1.90 Å and 1 Hf at 2.02 Å (Cu–F–Hf 180°)", "F2": "1 Hf at 1.99 Å and 1 Cu at 2.06 Å (Hf–F–Cu 180°)"}, "shortest_distances_of_other_pairs_Å": {"Cu–Hf": 3.91}, "lowest_mixture_of_other_formulas": [{"formula": "HfF4", "space_group": "P4_2/m", "share_of_atoms": 0.625, "formation_energy_eV_per_atom": -4.093, "structure_is_by_analogy": true}, {"formula": "CuF2", "space_group": "P2_1/c", "share_of_atoms": 0.375, "formation_energy_eV_per_atom": -1.878, "structure_is_from": "the Materials Project"}], "energy_above_that_mixture_meV_per_atom": 39}, "notes_on_the_results": {"notes": ["The crystal's relaxation began in space group Fm-3m with 8 atoms in the primitive cell, and didn't keep that symmetry.", "Through its 6 F, Cu shares corners with 6 Hf. Through its 6 F, Hf shares corners with 6 Cu.", "Another structure of this formula, one built by analogy with a form of CuZrF₆, in space group P-1, lies 7 meV per atom below the crystal. That structure has a formation energy of −3.230 eV per atom and 14.2 Å³ per atom, and is listed with 8 atoms in its primitive cell. On its own mesh of k-points, that structure's gap is 2.8 eV in r²SCAN+U (a full calculation may find another magnetic order, and a gap that differs by about 1 eV).", "The HfF₄ in the mixture lies 6 meV per atom below a measured form, which is in space group C2/c (COD 1539700).", "Occupations of the d shells' natural orbitals, out of 1 for each spin, with U = 3 eV on Cu: Cu, majority 1.00, 0.99 × 4 and minority 1.00, 0.99 × 3, 0.15.", "The electrons with a U may settle in several states, and this is the lowest that a search found in this cell. The orbitals with a U have less symmetry than the starting structure, and the atoms were free to follow."]}, "run_times": {"relaxation_and_ground_state": ["The learned potential PET-MAD, first guess at the structure, which DFT may not use (8 atoms): 10 s on 4 vCPUs (AMD EPYC).", "r²SCAN+U single point (8 atoms, 4×4×4 k-mesh, spin-polarised): 9 s on 4 vCPUs (AMD EPYC).", "r²SCAN+U search for the lowest filling of the orbitals, 3 runs (spin-polarised, light settings): from 9 s (16 atoms, 15 k-points) to 23 s (8 atoms, 3×3×3 k-mesh) on 4 vCPUs (AMD EPYC), summing to 47 s.", "r²SCAN+U single point, 17 runs: from 5 s (8 atoms, 75 k-points, light settings) to 19 s (8 atoms, 8×8×8 k-mesh, spin-polarised) on 4 vCPUs (AMD EPYC), summing to 3.1 min.", "r²SCAN+U single point (16 atoms, 256 k-points, spin-polarised): 31 s on 16 vCPUs (AMD EPYC).", "r²SCAN+U relaxation, 2 runs (8 atoms, spin-polarised, 7 steps): 15 s (75 k-points) and 18 s (4×4×4 k-mesh) on 4 vCPUs (AMD EPYC).", "r²SCAN+U single point with band energies, 2 runs (16 atoms, 256 k-points, spin-polarised): 21 s (bands at 88 k-points) and 28 s (bands at 68 k-points) on 16 vCPUs (AMD EPYC).", "r²SCAN+U single point with band energies (16 atoms, 24 k-points, bands at 12 k-points, spin-polarised): 21 s on 4 vCPUs (AMD EPYC).", "r²SCAN+U+SOC single point with band energies (16 atoms, 24 k-points, bands at 12 k-points): 43 s on 16 vCPUs (AMD EPYC).", "Together these used 53 vCPU-minutes."]}}